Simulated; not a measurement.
{"formula": "CuInZrTeSe2", "space_group": "Cmcm", "property": "relaxed structure and formation energy", "method": {"name": "r²SCAN+rVV10", "program": "dft"}, "notes": ["A learned potential took the relaxation's first steps, and DFT finished it. No distortion of lower symmetry was looked for, except any that an order of spins or orbitals brings, so the crystal may be unstable against one.", "The values with spin–orbit coupling rest on a further run, with no atom moved. All the others leave it out.", "The hull is built from a list of measured and predicted phases of these elements, in the same method. Most of those were relaxed by a learned potential and then loosely by DFT, which in a few left the potential's cell as it was.", "In our tests the cohesive energies of 22 transition metals missed by 0.4 eV per atom on average, and a compound carries its elements' errors in proportion.", "Our list of phases has no other structure of this formula, so none was compared.", "r²SCAN+rVV10 puts Cu's and Ag's filled d levels too high, so such a compound's gap is typically 0.6 to 1.1 eV too narrow, and can close."], "caution": "Some of these results are doubtful; see the notes after them.", "values": {"formation_energy_eV_per_atom": -0.822, "energy_above_hull_meV_per_atom": 109, "cohesive_energy_eV_per_atom": 4.27, "band_gap_eV": 0.0, "states_at_fermi_level_per_eV_per_atom": 0.03, "unenhanced_sommerfeld_coefficient_mJ_per_K2_per_mol_of_atoms": 0.06, "density_g_per_cm3": 6.17, "volume_Å3_per_atom": 24.91, "magnetic_order": "none", "formation_energy_with_spin_orbit_eV_per_atom": -0.816, "band_gap_with_spin_orbit_eV": 0.0, "states_at_fermi_level_with_spin_orbit_per_eV_per_atom": 0.05, "dimensions_of_bonding": 3, "is_polar": false, "nearest_neighbours_Å": {"Cu–Se": 2.41, "Cu–Te": 2.59, "Zr–Se": 2.73, "In–Se": 3.18}, "neighbours": {"Cu": "2 Se at 2.41 Å, 2 Te at 2.59 Å, 4 Zr at 3.30 Å and 2 In at 3.46 Å [CuSe₂Te₂ tetrahedron, angles 97 to 113°]", "In": "4 Se at 3.18 Å, 2 Te at 3.36 Å and 2 Cu at 3.46 Å [InSe₄Te₂ trigonal prism]", "Zr": "4 Se at 2.73 Å, 2 Te at 2.91 Å and 4 Cu at 3.30 Å [ZrSe₄Te₂ octahedron, angles 85 to 95°]", "Te": "2 Cu at 2.59 Å (97° apart), 2 Zr at 2.91 Å and 2 In at 3.36 Å", "Se": "1 Cu at 2.41 Å, 2 Zr at 2.73 Å and 2 In at 3.18 Å"}, "shortest_distances_of_other_pairs_Å": {"Cu–Cu": 3.88, "In–In": 3.88, "Zr–Zr": 3.88}, "lowest_mixture_of_other_formulas": [{"formula": "ZrSe2", "space_group": "P-3m1", "share_of_atoms": 0.5, "formation_energy_eV_per_atom": -1.57, "structure_is_from": "the Materials Project"}, {"formula": "InTe", "space_group": "R3m", "share_of_atoms": 0.333, "formation_energy_eV_per_atom": -0.439, "structure_is_by_analogy": true}, {"formula": "Cu", "share_of_atoms": 0.167}], "energy_above_that_mixture_meV_per_atom": 109}, "structure": {"cell": {"a": 3.884, "b": 14.663, "c": 10.498}, "sites": [["Cu", "4c", 0, 0.4676, 0.25], ["In", "4c", 0, 0.7722, 0.25], ["Zr", "4a", 0, 0, 0], ["Te", "4c", 0, 0.0849, 0.25], ["Se", "8f", 0, 0.3765, 0.0589]], "relaxed_in": "r²SCAN+rVV10", "before_relaxation": {"source": "a calculated one from the Open Quantum Materials Database", "space_group": "Cmcm", "cell": {"a": 3.88, "b": 15.068, "c": 10.568}, "sites": [["Cu", "4c", 0, 0.4665, 0.25], ["In", "4c", 0, 0.7738, 0.25], ["Zr", "4a", 0, 0, 0], ["Te", "4c", 0, 0.0842, 0.25], ["Se", "8f", 0, 0.3773, 0.0574]]}}, "notes_on_the_results": {"notes": ["The states at the Fermi level are averaged over about 0.1 eV. Its bands overlap so little that this average may be what gives it most of them, so they and the Sommerfeld coefficient are only rough.", "In a separate calculation of its elastic constants at 0 K, a strain lowered the structure's energy, so it came out mechanically unstable. These values are for it undistorted.", "Through its 2 Te and 2 Se, Cu shares edges with 3 In and 4 Zr, and corners with 2 Cu (Cu–Te–Cu 97°) and 2 In. Through its 2 Te and 4 Se, In shares faces with 2 In, edges with 3 Cu and 2 Zr, and corners with 2 Cu and 8 Zr. Through its 2 Te and 4 Se, Zr shares edges with 4 Cu, 2 In and 2 Zr, and corners with 8 In and 2 Zr (Zr–Te–Zr 129°).", "The formation energy is relative to fcc Cu, fcc In, ω-Zr (lower in r²SCAN+rVV10 than its usual form), trigonal Te and trigonal Se.", "No lower state came from starting with parallel spins.", "Any gap is under 0.05 eV, as the valence and conduction bands touch or nearly do. They are at most 0.03 eV apart.", "With spin–orbit coupling it has no gap, as the valence and conduction bands overlap by at least 0.04 eV."], "on_the_method": {"known_error": "On compounds with a large volume per atom in our tests, it missed measured formation enthalpies by 0.06 eV per atom and volumes by 1.7% on average. Its competing phases and elements may have used any of our builds. Put on one zero, their energies agreed within 0.13 meV per atom in nine of ten, but about one magnetic run in fifty ended in another state."}}, "run_times": {"relaxation_and_ground_state": ["The learned potential PET-MAD, first guess at the structure, which DFT may not use (12 atoms): 11 s on 4 vCPUs (AMD EPYC).", "r²SCAN+rVV10 single point, 2 runs (12 atoms): 15 s (120 k-points, light settings) and 24 s (48 k-points, spin-polarised) on 4 vCPUs (AMD EPYC).", "r²SCAN+rVV10 single point, 2 runs (12 atoms, 120 k-points, spin-polarised, light settings): 8 to 12 s each on 16 vCPUs (AMD EPYC).", "r²SCAN+rVV10 relaxation, 2 runs (12 atoms): 17 s (320 k-points, 2 steps) and 21 s (144 k-points, 8 steps) on 16 vCPUs (AMD EPYC).", "r²SCAN+rVV10 single point with band energies, 3 runs (12 atoms, 160 k-points): from 9 s (bands at 19 k-points) to 27 s (bands at 455 k-points) on 16 vCPUs (AMD EPYC), summing to 58 s.", "r²SCAN+rVV10 single point with density of states (12 atoms, 81 k-points, 648-point k-mesh for the density of states): 19 s on 16 vCPUs (AMD EPYC).", "r²SCAN+rVV10+SOC single point with density of states (12 atoms, 81 k-points, 648-point k-mesh for the density of states): 5.5 min on 16 vCPUs (AMD EPYC).", "r²SCAN+rVV10+SOC single point with band energies (12 atoms, 81 k-points, bands at 11 k-points): 20 s on 16 vCPUs (AMD EPYC).", "Together these used 2.2 vCPU-hours."]}}